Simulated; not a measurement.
{"formula": "CrTaO4", "space_group": "P2/c", "property": "magnetocrystalline anisotropy and orbital moments", "method": {"name": "r²SCAN with spin–orbit coupling, in the projected form, by second variation", "program": "dft", "known_error": "On insulators with first-row d³ or high-spin d⁵ ions in our tests, it missed the measured anisotropy by up to 0.35 meV per magnetic atom. On eight of those in the DFT code, second variation missed by up to 0.13 meV, which was half of that crystal's measured value, and gave the wrong sign for one with a tiny anisotropy. r²SCAN has no unique form for spins that can tilt. On 60 random magnets with small cells, in the DFT code but with older PAW data and coarser k-meshes, the spin–orbit part in its multicollinear form, which we trust less, differed from the projected form's by a median of 21%, and had the other sign for 6. In the projected form, second variation came within 10% of self-consistent runs for 56 of the 58 of those that had both."}, "notes": ["Spin–orbit coupling is added to the collinear state by second variation. In r²SCAN the spin moments within atomic spheres are Cr ±2.42 μB. This calculation leaves out the U, so its moments and gap differ from the ground state's. Without spin–orbit coupling, and on a rough k-mesh, the gap is about 2.3 eV.", "With so heavy an element, second variation can be a third off a self-consistent result.", "The anisotropy is for 0 K, and includes the dipolar energy. We haven't tested the orbital moments against measurements.", "The remaining notes are on the crystal's structure and ground state.", "In our tests on oxides, the gap in r²SCAN with a U missed measured ones by 0.5 eV on average, and was about as often too wide as too narrow.", "r²SCAN+U can choose the wrong magnetic order, or give one to a crystal that really has none."], "caution": "Some of these results are doubtful; see the notes after them.", "structure": {"cell": {"a": 4.585, "b": 5.579, "c": 5.015, "beta": 90.54}, "sites": [["Cr", "2e", 0, 0.149, 0.25], ["Ta", "2f", 0.5, 0.6739, 0.25], ["O", "4g", 0.2292, 0.1139, 0.9174], ["O", "4g", 0.2733, 0.3856, 0.4204]], "relaxed_in": "r²SCAN+U (U = 1 eV on Cr)", "starting_structure": "a calculated one from the Alexandria database"}, "values": {"anisotropy_constant_MJ_per_m3": 0.067, "anisotropy_energy_meV_per_magnetic_atom": 0.027, "easy_axis": "[0.22 0 1]", "hard_axis": "[1 0 −0.18]", "direction_is_clear_of_the_known_error": false, "orbital_moments_μB": {"spins along [0.22 0 1]": {"Cr": -0.031}, "spins along b": {"Cr": -0.03}}}, "ground_state": {"method": "r²SCAN+U", "program": "dft", "energy_above_hull_meV_per_atom": 0, "magnetic_order": "antiferromagnetic"}, "notes_on_the_results": {"notes": ["In the calculated order, spins are parallel out to 3.01 Å, and opposed in all of the Cr–Cr pairs at 4.58 Å and in none at 4.65 Å. The real crystal's pattern can be another.", "The easiest direction comes out as [0.22 0 1]. Spins along b cost 0.0269 meV per magnetic atom more, and along [1 0 −0.18], the hardest, 0.1219. The barrier between the first two is K = 0.067 MJ/m³. K is less than semilocal functionals usually miss by in an insulator, so which direction is easier isn't settled.", "In meV per magnetic atom, the energy along b less that along [0.22 0 1] is made of +0.0140 from spin–orbit coupling in second variation and +0.0129 from the dipolar fields between the atoms (without a sample's shape). Half the change in each element's spin–orbit energy is Cr −0.0045, Ta +0.0190, O −0.0008. That splits what two elements cause together equally between them, and would add up to the first part if second order were exact.", "Orbital moments are means over a site's atoms, projected on orthogonalised (Löwdin) atomic orbitals, in second variation, and positive where parallel to the atom's spin.", "The dipolar part is summed over the spin density of the run without spin–orbit coupling. It leaves out each atom's field on itself, taking an atom to be all the points that lie nearest to it. With touching spheres as the atoms, it would be +0.0110 meV per magnetic atom, in place of +0.0129.", "In its projected form, r²SCAN sees the spin density only along the direction that is being tested, so a tilt of the spins away from that direction has no exchange field.", "The finest k-mesh has 320 points, with a smearing of 0.05 eV. The directions are compared by their free energies at that smearing. The PAW data and the cutoff, of 594 eV, are the defaults of the DFT code."]}, "run_times": {"this_property": ["r²SCAN single point (24 atoms, 40 k-points, spin-polarised): 57 s on 4 vCPUs (Intel Xeon).", "NumPy and SciPy, dipolar sum over the spin density: 32 s on 4 vCPUs (Intel Xeon).", "r²SCAN single point with force-theorem magnetic anisotropy, continued from the converged state, 2 runs (24 atoms, 40 k-points, spin-polarised): 2.6 min and 9.7 min (320-point k-mesh for the non-self-consistent bands) on 4 vCPUs (Intel Xeon).", "Together these used 55 vCPU-minutes."]}}